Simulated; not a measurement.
{"formula": "TlLuSe2", "space_group": "R-3m", "property": "surface energy and band edges", "of": {"face": "(0 0 0 1)", "termination": "half a plane of Tl, with Se at 2.30 Å beneath it as cut"}, "method": {"name": "r²SCAN+rVV10 on a slab, with HSE06 for the band edges that are marked so", "program": "dft", "known_error": "In our tests on ten faces, ionisation energies were on average 0.4 eV off in HSE06 and 0.8 in r²SCAN, and up to 1.1 and 1.7 too low (MgO), and seven faces' affinities 0.3 and 0.4 eV off on average, and up to 0.9 and 1.2; the surface energy is untested."}, "notes": ["The cut leaves half of one plane on each side, and a face that ends in a whole plane can have very different values.", "The cut breaks 21.1 Tl–Se (3.28 Å) bonds per nm², for the two new faces together.", "The slab is bare and stoichiometric. A learned potential (PET-OMat) chose its cut and starting positions, from which r²SCAN+rVV10 relaxed it, with its middle held. A reconstruction may have been missed.", "The remaining notes are on the crystal's structure and ground state.", "The gap in r²SCAN+rVV10 is typically 20 to 30% too narrow, by our tests.", "With spin–orbit coupling a gap in r²SCAN+rVV10 is usually too narrow, so it needn't be nearer the real one than the gap without."], "structure": {"cell": {"a": 4.051, "c": 23.132}, "sites": [["Tl", "3a", 0, 0, 0], ["Lu", "3b", 0, 0, 0.5], ["Se", "6c", 0, 0, 0.234]], "relaxed_in": "r²SCAN+rVV10", "starting_structure": "a calculated one from the Materials Project", "slab": {"atoms": 24, "thickness_A": 23.1, "surface_cell": {"a": 4.05, "b": 7.02, "gamma": 90.0}}}, "values": {"surface_energy_J_per_m2": 0.34, "ionisation_energy_eV": 3.55, "electron_affinity_eV": 2.35, "ionisation_energy_hse06_eV": 3.61, "electron_affinity_hse06_eV": 2.15, "gap_at_face_eV": 1.2, "tensile_surface_stress_averaged_over_directions_N_per_m": 0.3, "outer_atoms_move_out_from_slab_middle_A": {"Tl": -0.39}}, "ground_state": {"method": "r²SCAN+rVV10", "program": "dft", "energy_above_hull_meV_per_atom": 0, "magnetic_order": "none"}, "notes_on_the_results": {"notes": ["The values leave out spin–orbit coupling, which takes the crystal's gap from 1.20 to 1.02 eV, and can move both band edges."]}, "run_times": {"this_property": ["The learned potential PET-OMat, first guess at the structure, which DFT may not use (4 atoms): 6 s on 4 vCPUs (AMD EPYC).", "The learned potential PET-OMat, screening and relaxations of candidate slabs, 3 runs (at most 128 atoms): from 25 s (1 face) to 2.6 min (13 faces) on 16 vCPUs, summing to 3.6 min.", "r²SCAN+rVV10 relaxation in a fixed cell, 6 runs (cell with vacuum): from 15 s to 22 s (both of those: 20 atoms, 8 k-points, 4 steps) on 16 vCPUs (AMD EPYC), summing to 1.9 min.", "r²SCAN+rVV10 single point, 9 runs: from 7 s (4 atoms, 120 k-points) to 32 s (20 atoms, 15 k-points, cell with vacuum) on 4 vCPUs (AMD EPYC), summing to 2.9 min.", "r²SCAN+rVV10 single point, 3 runs (15 k-points, cell with vacuum): from 11 s (24 atoms) to 20 s (28 atoms) on 16 vCPUs, summing to 44 s.", "r²SCAN+rVV10 single point with band energies, 3 runs (15 k-points, cell with vacuum): from 28 s (24 atoms, bands at 26 k-points) to 35 s (28 atoms, bands at 26 k-points) on 16 vCPUs (AMD EPYC), summing to 91 s.", "r²SCAN+rVV10 single point with band energies, 2 runs (4 atoms, bands at 1 k-point): 3 s (64 k-points) and 4 s (196 k-points) on 4 vCPUs (AMD EPYC).", "HSE06 single point with band energies (4 atoms, 196 k-points, bands at 2 k-points): 19 s on 16 vCPUs (AMD EPYC).", "HSE06 single point, 3 runs (6 k-points, cell with vacuum): from 23 s to 33 s (both of those: 20 atoms) on 16 vCPUs (AMD EPYC), summing to 88 s.", "Together these used 2.8 vCPU-hours.", "These runs were for 3 cuts of its faces together."]}}